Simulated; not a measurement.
{"formula": "Mg6RhSb2", "space_group": "P-62m", "property": "optical response and colour of a metal", "method": {"name": "r²SCAN", "program": "dft", "known_error": "In our tests on 21 metals, its reflectance near 633 nm missed the measured one by 4 percentage points in the median, but by 19 to 28 in copper, TiN and AuAl₂, and in an earlier test by 38 in VN."}, "notes": ["The spectrum is that of independent particles, without local fields or spin–orbit coupling. The free electrons' damping isn't calculated, but taken as 0.1 eV. The transitions between bands are smeared by 0.1 eV, and their lifetimes, which would smooth peaks and dips, are left out.", "A reflectance is a flat surface's at normal incidence, and the colour is that of its mirror reflection in daylight. They and ε are means over polarisations. The film is free-standing and has that mean ε, and the sunlight is AM1.5G. The sphere is far smaller than the wavelength, and a value for a range is a mean over photon energy. The dip is the lowest clear local minimum from 390 to 750 nm, and its place is only rough.", "The lowest plasmon is taken as the first energy at which ε₁ rises through zero with an ε₂ under 2, or under 5 if that zero is sharp. The strongest peak of energy loss can lie far higher. Over 8 eV ε₁ often grazes zero, so the plasmon can be many eV wide, and another zero could have counted. Its energy hasn't been tested against measurement."], "structure": {"cell": {"a": 7.345, "c": 4.178}, "sites": [["Mg", "3f", 0.3729, 0, 0], ["Mg", "3g", 0.7657, 0, 0.5], ["Rh", "1a", 0, 0, 0], ["Sb", "2d", "1/3", "2/3", 0.5]], "relaxed_in": "r²SCAN", "starting_structure": "a calculated one from the Alexandria database"}, "values": {"unscreened_plasma_energy_of_free_electrons_eV": 4.18, "polarisation_of_plasmon_and_onset": "none, as they are those of the mean ε", "lowest_plasmon_eV": 13.5, "interband_onset_eV": null, "reflectance_percent": {"450 nm": 40, "550 nm": 47, "633 nm": 50, "650 nm": 50}, "permittivity_at_633_nm": {"ε1": -0.4, "ε2": 15}, "dip_in_reflectance": {"wavelength_nm": 420, "reflectance_percent": 39}, "interband_ε2": {"0.5 eV": 51, "0.75 eV": 31, "1 eV": 15, "1.25 eV": 12, "1.5 eV": 14, "2 eV": 14, "3 eV": 11, "5 eV": 7.4}, "plasmonic_quality_−ε1/ε2_at_633_nm": 0.03, "colour_CIELAB": {"L*": 74, "a*": 0, "b*": 7, "C*": 7}, "sunlight_absorbed_by_an_opaque_piece_percent": 47, "daylight_through_a_10_nm_film_percent": 34, "width_of_hyperbolic_range_eV": 0.0, "absorption_of_a_small_sphere_in_water_um2_per_um3": {"400 to 700 nm": 18, "700 to 1350 nm": 8.2}, "mean_interband_ε2_from_800_to_2500_nm": 22}, "ground_state": {"method": "r²SCAN", "program": "dft", "energy_above_hull_meV_per_atom": 56, "magnetic_order": "none"}, "notes_on_the_results": {"notes": ["The mean ε₁ first rises through zero at 1.38 eV, but with an ε₂ of 14 that is too damped to count as a plasmon. The lowest zero that is sharp, or has little loss, is the plasmon at 13.50 eV.", "Up to 8 eV, the mean ε₂ of the transitions between bands has local peaks of 16 at 1.8 eV and 15 at 3.4 eV. It is already over 1 at 0.3 eV, the lowest energy that is looked at, so no onset is given. A clear window, in which it stays under 1 just above the plasmon, is looked for only where the plasmon lies under 5 eV.", "At 633 nm, by axis, ε is −2.3 + 16i across c and 3.5 + 15i along c. Depending on the polarisation, it reflects 53% across c and 45% along c, a contrast of 8 points.", "Between 0.5 and 5 eV, a small sphere of it in water absorbs with its most prominent peak at 1.33 eV, where its cross-section for each volume is 11 μm² per μm³ and ε is −1.2 + 8.1i for the polarisation that absorbs most. By 5 eV that cross-section has risen further, to 70. The sphere's plasmon needs ε₁ near −3.5 and a small ε₂.", "From 1.46 eV to 2.43 eV, ε₁ is negative for one polarisation and positive for another, and that is the widest of several such stretches. But to count as hyperbolic it has to be larger in size than ε₂ in both, and no such range is 0.05 eV wide. Within that stretch it comes nearest at 2.04 eV, where ε is −2.8 + 14i across c and 3.8 + 13i along c."]}, "run_times": {"this_property": ["r²SCAN single point with independent-particle optics (9 atoms, 396 k-points, 116 bands, k·p interpolation between the k-points): 73 s on 4 vCPUs (AMD EPYC)."]}}